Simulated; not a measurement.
{"formula": "Y3Fe7B2", "space_group": "P6_3/mmc", "property": "magnetic ground state among collinear orders", "method": {"name": "r²SCAN", "program": "dft", "known_error": "On metals of V to Ni other than oxides and halides in our tests, it told rightly whether a magnet has a net moment or is an antiferromagnet in 82 of 96, made strong magnets' net moments 14% too large on average, and gave moments to 13 of 22 that have no magnetic order. Its competing phases and elements may have used any of our builds. Put on one zero, their energies agreed within 0.13 meV per atom in nine of ten, but about one magnetic run in fifty ended in another state."}, "notes": ["The moments are spins alone, and a site's is that within a sphere whose radius is about 0.4 of its atom's shortest bond.", "A label such as Y1 counts that element's sites, in the structure's order.", "Moments that are too large can reverse the polarisation's sign, as they do in iron.", "r²SCAN puts the magnetic metals Cr, Fe and Co too low in energy beside many of their compounds, so one that has been made can seem unstable, most of all where that element is among its competing phases.", "In our tests r²SCAN made most magnetic metals' net moments too large, a few by over half. A weak moment can be several times too large, and even a large one may not be real."], "caution": "Some of these results are doubtful; see the notes after them.", "structure": {"cell": {"a": 5.165, "c": 14.63}, "sites": [["Y", "2c", "1/3", "2/3", 0.25], ["Y", "4f", "1/3", "2/3", 0.0344], ["Fe", "2a", 0, 0, 0], ["Fe", "12k", 0.1651, 0.3302, 0.6463], ["B", "2b", 0, 0, 0.25], ["B", "2d", "1/3", "2/3", 0.75]], "relaxed_in": "r²SCAN", "starting_structure": "a guess, made by putting other elements into another crystal's structure, and relaxing or resizing it with learned potentials"}, "values": {"magnetic_order": "ferromagnetic", "kind_of_order_is_decided_in_this_method": false, "net_moment_μB_per_formula_unit": 13.17, "magnetisation_T": 0.91, "site_moments_μB": {"Y1": -0.32, "Y2": -0.45, "Fe1": 2.68, "Fe2": 2.3, "B1": -0.22, "B2": -0.19}, "spin_polarisation_at_fermi_level_percent": -7, "list_of_orders": [{"order": "parallel spins", "energy_meV_per_magnetic_atom": 0}, {"order": "spins opposed in none of the Fe1–Fe2 pairs at 2.60 Å, all of the Fe2–Fe2 pairs at 3.03 Å and all of the Fe1–Fe2 pairs at 5.38 Å", "energy_meV_per_magnetic_atom": 4.4}, {"order": "spins opposed in 1/4 of the Fe1–Fe2 pairs at 2.60 Å, half of the Fe2–Fe2 pairs at 3.03 Å and 1/4 of the Fe1–Fe2 pairs at 5.38 Å", "energy_meV_per_magnetic_atom": 47}]}, "ground_state": {"method": "r²SCAN", "program": "dft", "energy_above_hull_meV_per_atom": 51}, "notes_on_the_results": {"notes": ["By their coarse meshes of k-points, the list's energies can be several meV off.", "The polarisation is averaged over about 0.1 eV, and is negative since it favours the minority spin.", "The magnetic order is undecided, since the lowest states are too close to rank with confidence. One of them has opposed spins and no net moment, and the values are for another. The opposed moments on Y are too small to count in the order's name, and over 0.5 μB they would make it ferrimagnetic.", "This is the lowest state found from 69 collinear starts. The list's distances and energies, per Fe, are from rougher runs with fewer k-points, on the structure relaxed from parallel spins. With the two compared states relaxed and with the full k-points, the best other state lies 1.2 meV per Fe higher. The list leaves out further states, from +54 up."]}}